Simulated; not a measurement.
{"material": "amorphous SiO₂/largely crystalline HfO₂ with an oxide layer of 75% Tl and 25% Sc", "family": "dipole layers between amorphous silica and largely crystalline hafnia", "design": {"dopant": "Sc", "codopant": "Tl", "share": 75}, "added_cations_1e14_per_cm2": {"Sc": 1.81, "Tl": 5.44}, "method": "Learned potentials made this structure. NEP89 quenched the two films, and PET-MAD relaxed them, and then, with every mass set to 25 u, melted the middle of the stack at 5000 K, held it at 3200 K for 4.5 ps, cooled it to 1400 K in 9 ps and then to 100 K, and relaxed it. r²SCAN at 500 eV (PAW, Γ point, dipole correction) then relaxed it for up to 12 steps, towards 0.12 eV/Å. Atoms tagged 0 stayed where the potentials put them, and those tagged 2 moved as one body. The undoped stacks' and crystalline oxides' values were calculated beforehand in the DFT code, with the same PAW files. A threshold shift is the vacuum step of a blank, which is the same stack with a layer of HfO₂, less this stack's.", "check_against_measurements": "This method missed its check: for six elements, differences between mean shifts were 0.32 V off, where 0.25 was allowed and predicting no change gives 0.44. That supports a large change's direction, and not its size. The other quantities are unchecked. Measured with Sc alone, in other stacks: −0.05 V for a whole film of its oxide, with fixed charge taken out (Adachi et al., ECS Transactions 11(4), 157, 2007). No measured shift was compared for Tl.", "limits": "There is no silicon channel, gate metal or fixed charge, and the layer was put at the interface by hand. The potentials have no explicit long-range electrostatics. PET-MAD's energies favour large dipoles more than r²SCAN's do, so it probably exaggerates differences between layers. The slab's free faces can set its gap. The melt's height is fixed by an assumed volume for each oxide, which the added thickness mostly repeats.", "note": "This is one small glass. Its step scatters from glass to glass by 0.6 to 1.2 V, depending on the layer, so only the mean of many is a prediction. A state's shares are as the DFT code divides it among the atoms, and another division would give other shares.", "zero_of_the_shifts": "The blank only adds HfO₂ to HfO₂, which should shift nothing, yet its vacuum step lies 0.26 ± 0.05 V from that of the stack with no layer, for an unknown cause. So the zero of these shifts is unsure by about that much, and those from the blank were mostly more negative than the measured ones.", "threshold_shift_of_all_cells_V": {"mean": -1.043, "standard_error": 0.072, "cells": 125, "mean_from_the_stack_with_no_layer": -0.776}, "r2SCAN": {"vacuum_step_hafnia_less_silica_eV": -1.759, "slab_gap_eV": 2.32, "highest_filled_state_shares": {"Si": 0.04, "O": 0.62, "Hf": 0.0, "Tl": 0.33, "Sc": 0.01}, "lowest_empty_state_shares": {"Si": 0.02, "O": 0.36, "Hf": 0.09, "Tl": 0.42, "Sc": 0.11}, "threshold_shift_V": 0.133, "largest_force_left_eV_per_angstrom": 0.12, "dopants": {"Sc": {"effective_coordination_number": 3.7, "oxygen_bond_angstrom": 1.971, "share_of_its_oxygens_on_Si": 0.88, "share_of_its_oxygens_on_Hf": 0.25}, "Tl": {"effective_coordination_number": 3.16, "oxygen_bond_angstrom": 2.595, "share_of_its_oxygens_on_Si": 0.78, "share_of_its_oxygens_on_Hf": 0.39}}, "Si_O_Si_bridges": 41, "oxygens_on_one_Si": 14, "O_O_bonds": 0}, "structure_from_the_learned_potentials": {"cell_angstrom": [10.5, 10.5, 29.0], "elements": "Si Si O O Si O O Si O Si Si Si O O O O Si Si O O O O Si O O O O O Si O Si O O O O O Si O Si O Si O O O O O O O O O Si O Si Si Si Si O Si O O O O O Si Si O O O O O O Si O O O O O O Hf O O O O O Hf O O Hf O Hf O O Hf O O O Hf Hf O Hf Hf O O Hf O O O O Hf Hf O Hf Hf Hf O O O O Hf O O O O O O O Hf O Hf Hf O O Hf O O O O Hf Hf Hf O Hf O O Tl Tl Tl O Tl Tl Sc O O O O Sc O Tl", "tags": "10011110111001011101001010100101101010011100011111101000111000010011101011221221211222222111112112122221121222212121111222111111212221212121112211111111111111", "positions_angstrom": [[5.417, 3.026, 15.676], [10.06, 7.42, 6.272], [2.42, 7.739, 7.411], [3.86, 8.158, 9.747], [8.719, 2.468, 11.183], [0.831, 3.433, 9.529], [3.967, 4.286, 10.002], [6.4, 3.985, 6.819], [5.918, 9.786, 10.437], [1.901, 6.043, 16.339], [7.564, 3.943, 13.709], [7.18, 6.887, 5.966], [9.618, 8.591, 7.324], [3.694, 0.271, 14.313], [2.889, 2.609, 8.335], [0.818, 9.603, 10.208], [1.242, 2.578, 10.876], [7.853, 4.92, 9.472], [6.654, 5.325, 5.876], [6.484, 5.124, 10.376], [2.307, 5.9, 5.615], [6.117, 7.909, 5.235], [3.298, 4.631, 11.439], [0.992, 3.598, 6.809], [2.237, 3.429, 11.843], [8.722, 7.001, 5.406], [8.683, 6.242, 9.46], [6.251, 1.048, 8.383], [8.091, 9.01, 7.689], [3.846, 2.988, 15.346], [3.432, 8.661, 8.261], [2.092, 1.264, 10.436], [7.741, 1.261, 10.63], [0.709, 1.144, 8.256], [4.649, 4.867, 12.33], [4.889, 4.062, 7.388], [5.961, 5.688, 11.779], [2.571, 5.163, 8.089], [4.986, 8.916, 5.86], [1.606, 10.235, 12.746], [1.602, 0.204, 9.291], [0.52, 7.913, 12.329], [0.806, 8.001, 5.368], [0.138, 6.085, 7.033], [6.625, 2.439, 6.238], [5.591, 7.308, 11.628], [6.347, 3.064, 14.353], [8.72, 4.335, 14.733], [10.301, 2.164, 11.498], [8.66, 3.68, 10.168], [3.084, 9.749, 13.259], [2.778, 10.134, 8.254], [0.4, 9.477, 11.867], [1.266, 2.675, 8.144], [3.678, 4.028, 8.455], [6.469, 0.862, 6.758], [2.469, 5.982, 11.613], [4.881, 8.629, 10.936], [7.026, 5.349, 12.983], [7.447, 4.266, 8.018], [7.717, 10.283, 6.702], [4.834, 8.659, 7.467], [3.55, 8.438, 5.174], [6.963, 0.236, 9.643], [1.484, 5.181, 6.863], [7.299, 7.582, 7.452], [10.447, 9.714, 18.076], [8.044, 9.634, 9.154], [8.095, 2.858, 12.613], [5.354, 0.035, 5.833], [4.05, 9.501, 11.987], [2.321, 7.546, 5.796], [2.441, 7.823, 20.018], [7.456, 2.713, 18.261], [3.52, 4.446, 23.775], [5.965, 7.94, 23.823], [7.619, 0.892, 20.111], [6.285, 6.189, 22.011], [7.402, 0.941, 22.291], [0.197, 6.194, 18.464], [3.564, 6.185, 21.814], [7.732, 9.68, 18.116], [1.196, 7.518, 16.419], [8.819, 9.688, 21.814], [7.402, 4.44, 22.297], [8.773, 7.941, 23.772], [3.519, 0.941, 23.766], [2.154, 7.938, 22.292], [5.96, 0.936, 23.816], [1.059, 4.295, 18.466], [10.172, 8.041, 19.963], [10.387, 2.65, 18.117], [9.075, 9.742, 19.692], [5.239, 9.594, 18.102], [8.767, 0.943, 23.767], [2.515, 2.662, 18.174], [1.096, 8.072, 18.428], [10.067, 6.188, 23.4], [2.493, 9.714, 18.209], [2.154, 4.44, 22.297], [4.818, 9.686, 23.394], [6.284, 2.691, 22.008], [1.039, 9.689, 22.013], [6.555, 4.666, 18.363], [2.982, 8.284, 13.938], [5.964, 4.436, 23.826], [2.696, 5.972, 17.83], [8.812, 2.694, 21.814], [4.816, 6.187, 23.402], [2.15, 0.94, 22.295], [3.563, 2.696, 21.816], [9.162, 6.196, 19.762], [7.405, 7.938, 22.296], [3.682, 2.708, 19.768], [1.034, 6.188, 22.005], [10.162, 0.948, 19.914], [4.93, 4.3, 19.539], [7.847, 6.302, 18.16], [8.978, 2.66, 19.679], [8.771, 4.446, 23.772], [3.566, 9.686, 21.81], [1.033, 2.689, 22.005], [2.43, 0.935, 20.155], [7.67, 7.965, 20.19], [2.427, 4.502, 20.116], [10.144, 4.342, 19.968], [1.132, 0.942, 18.364], [4.939, 7.966, 20.033], [10.066, 9.688, 23.402], [3.818, 6.199, 19.598], [0.715, 7.936, 23.822], [0.71, 0.94, 23.824], [4.816, 2.689, 23.401], [4.928, 1.127, 19.528], [0.714, 4.436, 23.822], [7.668, 4.515, 20.15], [3.523, 7.939, 23.765], [3.833, 9.721, 19.657], [10.064, 2.689, 23.399], [6.426, 8.005, 18.633], [5.557, 1.594, 16.571], [6.49, 0.833, 18.273], [6.29, 9.687, 22.003], [8.813, 6.191, 21.814], [7.423, 10.423, 13.18], [8.912, 6.504, 15.586], [0.009, 9.813, 15.187], [5.313, 6.385, 18.164], [0.446, 3.019, 14.668], [4.886, 6.919, 15.12], [3.379, 1.21, 15.954], [9.495, 10.078, 12.246], [2.666, 5.882, 14.941], [5.877, 4.292, 16.551], [0.913, 4.753, 16.457], [1.889, 6.843, 13.248], [1.452, 0.96, 16.36], [0.407, 6.714, 9.807]]}, "structure_after_r2SCAN": {"cell_angstrom": [10.5, 10.5, 29.0], "elements": "Si Si O O Si O O Si O Si Si Si O O O O Si Si O O O O Si O O O O O Si O Si O O O O O Si O Si O Si O O O O O O O O O Si O Si Si Si Si O Si O O O O O Si Si O O O O O O Si O O O O O O Hf O O O O O Hf O O Hf O Hf O O Hf O O O Hf Hf O Hf Hf O O Hf O O O O Hf Hf O Hf Hf Hf O O O O Hf O O O O O O O Hf O Hf Hf O O Hf O O O O Hf Hf Hf O Hf O O Tl Tl Tl O Tl Tl Sc O O O O Sc O Tl", "tags": "10011110111001011101001010100101101010011100011111101000111000010011101011221221211222222111112112122221121222212121111222111111212221212121112211111111111111", "positions_angstrom": [[4.986, 3.209, 15.574], [10.06, 7.42, 6.272], [2.42, 7.739, 7.411], [3.826, 8.185, 9.763], [8.614, 2.49, 11.254], [0.785, 3.415, 9.525], [3.924, 4.268, 10.013], [6.4, 3.985, 6.819], [5.892, 9.8, 10.449], [1.406, 6.323, 16.348], [7.347, 3.949, 13.723], [7.18, 6.887, 5.966], [9.618, 8.591, 7.324], [3.405, 0.217, 14.384], [2.889, 2.609, 8.335], [0.77, 9.582, 10.152], [1.163, 2.573, 10.889], [7.786, 4.95, 9.481], [6.654, 5.325, 5.876], [6.379, 5.21, 10.324], [2.307, 5.9, 5.615], [6.117, 7.909, 5.235], [3.225, 4.62, 11.431], [0.992, 3.598, 6.809], [2.187, 3.408, 11.842], [8.722, 7.001, 5.406], [8.636, 6.252, 9.462], [6.251, 1.048, 8.383], [8.091, 9.01, 7.689], [3.442, 3.105, 15.127], [3.432, 8.661, 8.261], [2.01, 1.254, 10.451], [7.68, 1.272, 10.655], [0.709, 1.144, 8.256], [4.563, 4.925, 12.319], [4.889, 4.062, 7.388], [5.876, 5.737, 11.748], [2.571, 5.163, 8.089], [4.986, 8.916, 5.86], [1.472, 10.218, 12.676], [1.584, 0.197, 9.277], [0.337, 7.918, 12.267], [0.806, 8.001, 5.368], [0.138, 6.085, 7.033], [6.625, 2.439, 6.238], [5.521, 7.366, 11.667], [6.041, 3.192, 14.347], [8.429, 4.335, 14.822], [10.215, 2.232, 11.55], [8.525, 3.722, 10.27], [2.938, 9.739, 13.213], [2.778, 10.134, 8.254], [0.283, 9.474, 11.779], [1.266, 2.675, 8.144], [3.678, 4.028, 8.455], [6.469, 0.862, 6.758], [2.355, 5.946, 11.596], [4.819, 8.682, 10.959], [6.948, 5.363, 12.933], [7.447, 4.266, 8.018], [7.717, 10.283, 6.702], [4.834, 8.659, 7.467], [3.55, 8.438, 5.174], [6.944, 0.241, 9.647], [1.484, 5.181, 6.863], [7.299, 7.582, 7.452], [9.849, 10.027, 18.031], [8.023, 9.637, 9.156], [7.941, 2.823, 12.692], [5.354, 0.035, 5.833], [4.002, 9.602, 11.994], [2.321, 7.546, 5.796], [1.828, 8.122, 19.996], [6.849, 3.007, 18.26], [2.892, 4.757, 23.754], [5.338, 8.251, 23.801], [7.008, 1.19, 20.101], [5.657, 6.499, 21.989], [6.774, 1.251, 22.269], [-0.436, 6.524, 18.427], [2.936, 6.496, 21.793], [7.121, 9.97, 18.104], [0.776, 7.827, 16.418], [8.191, 9.999, 21.792], [6.775, 4.75, 22.275], [8.145, 8.252, 23.75], [2.891, 1.252, 23.744], [1.526, 8.248, 22.271], [5.333, 1.247, 23.794], [0.442, 4.616, 18.447], [9.563, 8.358, 19.949], [9.784, 2.958, 18.082], [8.474, 10.053, 19.662], [4.624, 9.9, 18.1], [8.139, 1.253, 23.746], [1.893, 3.002, 18.159], [0.491, 8.387, 18.418], [9.439, 6.499, 23.378], [1.89, 10.015, 18.206], [1.526, 4.75, 22.275], [4.191, 9.997, 23.373], [5.656, 3.001, 21.987], [0.411, 10.0, 21.991], [5.937, 4.951, 18.321], [2.85, 8.232, 13.781], [5.336, 4.746, 23.805], [2.106, 6.19, 17.867], [8.185, 3.004, 21.793], [4.188, 6.498, 23.381], [1.523, 1.251, 22.273], [2.936, 3.007, 21.794], [8.53, 6.514, 19.732], [6.777, 8.249, 22.274], [3.054, 3.019, 19.748], [0.407, 6.499, 21.984], [9.556, 1.258, 19.878], [4.316, 4.587, 19.504], [7.221, 6.59, 18.126], [8.376, 2.968, 19.649], [8.143, 4.757, 23.751], [2.939, 9.997, 21.788], [0.406, 3.0, 21.984], [1.805, 1.251, 20.125], [7.053, 8.262, 20.166], [1.801, 4.806, 20.118], [9.521, 4.662, 19.937], [0.545, 1.263, 18.308], [4.331, 8.263, 20.014], [9.438, 9.999, 23.38], [3.218, 6.486, 19.599], [0.088, 8.247, 23.801], [0.082, 1.251, 23.802], [4.188, 3.0, 23.38], [4.305, 1.445, 19.496], [0.086, 4.747, 23.801], [7.036, 4.833, 20.12], [2.895, 8.25, 23.743], [3.224, 10.029, 19.639], [9.437, 3.0, 23.378], [5.806, 8.298, 18.611], [5.056, 1.823, 16.532], [5.892, 1.12, 18.277], [5.662, 9.998, 21.981], [8.185, 6.501, 21.792], [7.313, 10.186, 13.066], [8.509, 6.537, 15.577], [-0.27, 9.969, 15.094], [4.693, 6.67, 18.14], [0.252, 3.294, 14.629], [4.614, 6.9, 15.059], [2.965, 1.357, 15.855], [9.387, 10.12, 12.119], [2.238, 6.038, 15.014], [5.314, 4.506, 16.481], [0.316, 5.107, 16.438], [1.672, 6.826, 13.175], [1.015, 1.235, 16.313], [0.365, 6.715, 9.76]]}, "run_times": ["melt and quench of 2 cells with the learned potential PET-MAD, 64 runs (158 atoms): 2,250 to 5,019 s each on 4 vCPUs (AMD EPYC, Intel Xeon).", "r²SCAN relaxation, 125 runs (158 atoms): 89 to 966 s each on 16 vCPUs (AMD EPYC, Intel Xeon).", "HSE06 single point, 4 runs (158 atoms): 521 to 695 s each on 16 vCPUs (AMD EPYC, Intel Xeon)."]}